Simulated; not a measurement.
{"formula": "C5H5BrClN", "space_group": "Pca2_1", "property": "refractive index and optical absorption", "method": {"name": "r²SCAN+rVV10 by independent particles, moved to HSE06's gap, without excitons, local fields, phonons or spin–orbit coupling", "program": "dft", "known_error": "In our tests on three crystals of molecules or rare-gas atoms the refractive index was 6 to 9% too high, partly because their relaxed cells are denser than the measured ones."}, "notes": ["Local fields, which are strong in a molecule or a molecular ion, would lower the index most along its bonds, and can halve the birefringence.", "The onsets rest on HSE06's gap, which is too narrow in such crystals, and leave out excitons, which lower a real edge and so take back much of that error, or reverse it. In our two tests, that gap lay 0.3 and 0.4 eV above the measured edge of absorption.", "The remaining notes are on the crystal's structure and ground state.", "In a crystal of molecules, the gap in r²SCAN+rVV10 was typically 35 to 45% narrower than by G₀W₀ in our tests."], "structure": {"cell": {"a": 14.057, "b": 4.343, "c": 10.404}, "sites": [["C", "4a", 0.0663, 0.147, 0], ["C", "4a", 0.1298, 0.9341, 0.0474], ["C", "4a", 0.1308, 0.1052, 0.7931], ["C", "4a", 0.1959, 0.8071, 0.9633], ["C", "4a", 0.1977, 0.8952, 0.835], ["H", "4a", 0.0134, 0.2625, 0.058], ["H", "4a", 0.012, 0.3753, 0.8439], ["H", "4a", 0.126, 0.8705, 0.1479], ["H", "4a", 0.2475, 0.6387, 0.9959], ["H", "4a", 0.2501, 0.7998, 0.7704], ["N", "4a", 0.0674, 0.2238, 0.8752], ["Br", "4a", 0.1233, 0.2335, 0.6207], ["Cl", "4a", 0.0996, 0.3763, 0.3242]], "relaxed_in": "r²SCAN+rVV10", "starting_structure": "a measured one from the Crystallography Open Database"}, "values": {"refractive_index_at_long_wavelengths": 1.82, "electronic_permittivity": 3.31, "refractive_index_at_589_nm": 1.87, "refractive_index_at_589_nm_by_polarisation": {"along a": 1.79, "along b": 1.73, "along c": 2.07}, "birefringence_at_long_wavelengths": 0.292, "birefringence_at_589_nm": 0.336, "abbe_number": 22, "onset_of_direct_absorption_at_1_per_μm_eV": 4.13, "onset_above_band_gap_eV": 0.07, "onset_of_direct_absorption_at_10_per_μm_eV": 4.32, "direct_absorption_at_589_nm_per_μm": 0, "efficiency_of_an_ideal_solar_cell_0.5_μm_thick_by_direct_absorption_percent": 0.0}, "ground_state": {"method": "r²SCAN+rVV10", "program": "dft", "energy_above_hull_meV_per_atom": 249, "magnetic_order": "none"}, "notes_on_the_results": {"notes": ["Every transition is moved up by 0.91 eV, which makes the least direct gap 4.06 eV, as in HSE06. That is also its band gap.", "The transition across r²SCAN+rVV10's least direct gap, at Γ, is weak: its Kane energy 2|p|²/m is 0.09 eV, as a mean over polarisations (0.00 along a, 0.00 along b and 0.27 along c). The first transition at that point whose mean Kane energy is 1 eV or more lies 0.76 eV higher.", "Some polarisation reaches 1 per μm at 4.09 eV, and at 4.17 eV all of them do, a spread of 0.09 eV. By axis, it is first reached at 4.17 eV along a, 4.15 eV along b and 4.09 eV along c.", "Up to 11 eV, the mean ε₂, smoothed by 0.1 eV, has 5 peaks, of which the lowest in energy and the most prominent are 2.1 at 4.5 eV, 4.5 at 6.4 eV, 2.0 at 7.5 eV and 2.8 at 9.8 eV.", "The remaining notes are on the crystal's structure and ground state.", "Its volume ends 5% smaller than in the measured structure from which it began. The calculation leaves out thermal and zero-point expansion.", "Another structure of this formula, a measured one (COD 1516648) in space group P2_1/m, made of separate Br and C₅H₅NCl groups, lies 20 meV per atom below the crystal."]}, "run_times": {"this_property": ["HSE06 single point with band energies (52 atoms, 12 k-points, bands at 4 k-points): 52 s on 32 vCPUs (Intel Xeon).", "r²SCAN+rVV10 single point with independent-particle optics (52 atoms, 32 k-points, 230 bands, k·p interpolation between the k-points): 41 s on 16 vCPUs (AMD EPYC).", "r²SCAN+rVV10 single point with independent-particle optics (52 atoms, 32 k-points, 1 k-point for the optics, 78 empty bands): 29 s on 16 vCPUs (AMD EPYC).", "Together these used 46 vCPU-minutes."]}}